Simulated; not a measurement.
{"series": "A molecule breaks one of a surface atom's bonds (the proton's relay: none; the surface: amorphous Si₃N₄ with 4.3 NH₂ and 4.3 NH per nm²; the site: 3; the bond: to *N (a back bond); the atom's end groups: F₂; the atom's bonds to the solid: 2; the earlier steps: 1 × HF)", "what_changes": "the etchant", "about": "These values are gathered from the members' own records, and the series may have further members that aren't given here. A pair of members is compared in the methods that have both. The methods disagree on it if two put it in opposite orders, each by more than any stated margin, and it's otherwise too close to tell if one is within that margin. Signs are counted likewise. A percentage is null where the mean size is within the margin. Agreement between methods doesn't show that they're right.", "quantities": [{"quantity": "the barrier from the lowest earlier minimum on the surface to the saddle, in eV", "methods_and_checks": [{"for": ["HCl"], "about": "Plane-wave PAW DFT on slabs in VASP 6.6.1, with no zero-point terms. A learned potential proposed the structures, r²SCAN+rVV10 converged them, and any other method is a single point on those. Where 17 saddles from the same search were set against experiments, mostly for small molecules on silicon and metals, r²SCAN+rVV10's energy from the gas was off by 0.38 eV on average (70% of their mean size), and too low in 16. Against seven measured activation energies of eliminations from silanes, halodisilanes and germanes in the gas, r²SCAN+rVV10 with zero-point terms was off by 0.18 eV on average (8%), and missed our mark on the changes between like reactions (0.28 eV off, or about 100% of their mean size). On those molecules ωB97M-V (7%) and CCSD(T) (5%) met our marks. The highest step of one atom's removal didn't predict the measured activation energies of eight whole etches of Si and SiO₂, and missed our mark. Three of those, all by halogens or their atoms, had a stage for which no path to a stable product was found, and the other five were off by 0.8 eV on average (about 80%). These checks, and any counts of repeated searches, are from calculations in our DFT code, another code. The quickest 26 of 28 steps that were searched afresh in both codes had the same sort of outcome, though in one a search found only a part of the path. Their r²SCAN+rVV10 barriers and other energies differed by a mean 0.018 eV (under 2%), and by at most 0.05 eV but for two reaction energies (0.13 and 0.28 eV), whose searches probably found different products. The other 2 weren't compared. RPBE has no dispersion term, so can put a state that dispersion binds, as it does a large adsorbed molecule, far too high. The methods' agreement is therefore also counted without it."}, {"for": ["HF", "H₂O"], "about": "Plane-wave PAW DFT on slabs in VASP 6.6.1, with no zero-point terms. A learned potential proposed the structures, r²SCAN+rVV10 converged them, and any other method is a single point on those. Where 17 saddles from the same search were set against experiments, mostly for small molecules on silicon and metals, r²SCAN+rVV10's energy from the gas was off by 0.38 eV on average (70% of their mean size), and too low in 16. Against seven measured activation energies of eliminations from silanes, halodisilanes and germanes in the gas, r²SCAN+rVV10 with zero-point terms was off by 0.18 eV on average (8%), and missed our mark on the changes between like reactions (0.28 eV off, or about 100% of their mean size). On those molecules ωB97M-V (7%) and CCSD(T) (5%) met our marks. The highest step of one atom's removal didn't predict the measured activation energies of eight whole etches of Si and SiO₂, and missed our mark. Three of those, all by halogens or their atoms, had a stage for which no path to a stable product was found, and the other five were off by 0.8 eV on average (about 80%). These checks, and any counts of repeated searches, are from calculations in our DFT code, another code. The quickest 26 of 28 steps that were searched afresh in both codes had the same sort of outcome, though in one a search found only a part of the path. Their r²SCAN+rVV10 barriers and other energies differed by a mean 0.018 eV (under 2%), and by at most 0.05 eV but for two reaction energies (0.13 and 0.28 eV), whose searches probably found different products. The other 2 weren't compared. RPBE has no dispersion term, so can put a state that dispersion binds, as it does a large adsorbed molecule, far too high. The methods' agreement is therefore also counted without it. A value “on a cluster” is a hybrid's on the slab, corrected to the named method on a cluster that is cut from it, and so isn't independent of that hybrid's."}], "members": [{"member": "HCl", "note": "Its own record lists a doubt. In its adsorbed complex a proton is shared or has passed to a base.", "r²SCAN+rVV10": 1.82, "HSE06-D3(BJ)": 1.88, "rev-vdW-DF2": 1.7, "RPBE": 1.81}, {"member": "HF", "note": "Its own record lists a doubt. In its adsorbed complex a proton is shared or has passed to a base.", "r²SCAN+rVV10": 1.48, "CCSD(T) on a cluster": 1.53, "HSE06-D3(BJ)": 1.57, "rev-vdW-DF2": 1.43, "RPBE": 1.51, "ωB97M-V on a cluster": 1.48}, {"member": "H₂O", "note": "Its own record lists a doubt. It counts from an adsorbed form off the path, in which the gas lies 5.2 Å from the nearest of the surface's reacting atoms, and 0.26 eV of it in r²SCAN+rVV10 is only the rise from there to the path's start.", "r²SCAN+rVV10": 1.85, "HSE06-D3(BJ)": 1.88, "rev-vdW-DF2": 1.76, "RPBE": 1.86, "ωB97M-V on a cluster": 1.97}], "agreement": {"margin": 0.03, "all methods but RPBE and CCSD(T) on a cluster and ωB97M-V on a cluster": {"on_each_member's_sign": {"agree": 3, "disagree": 0}, "on_each_pair's_order": {"agree": 2, "disagree": 0, "too_close_to_tell": 1}}, "all methods": {"on_each_member's_sign": {"agree": 3, "disagree": 0}, "on_each_pair's_order": {"agree": 2, "disagree": 0, "too_close_to_tell": 1}}, "HSE06-D3(BJ) against r²SCAN+rVV10": {"on_each_member's_sign": {"agree": 3, "disagree": 0}, "on_each_pair's_order": {"agree": 2, "disagree": 0, "too_close_to_tell": 1}, "mean_difference": 0.06, "mean_absolute_difference_as_percent_of_the_mean_size": 3.5, "mean_absolute_difference_in_changes_between_members_as_percent_of_their_mean_size": 16.2}, "rev-vdW-DF2 against r²SCAN+rVV10": {"on_each_member's_sign": {"agree": 3, "disagree": 0}, "on_each_pair's_order": {"agree": 2, "disagree": 0, "too_close_to_tell": 1}, "mean_difference": -0.0867, "mean_absolute_difference_as_percent_of_the_mean_size": 5.0, "mean_absolute_difference_in_changes_between_members_as_percent_of_their_mean_size": 18.9}, "RPBE against r²SCAN+rVV10": {"on_each_member's_sign": {"agree": 3, "disagree": 0}, "on_each_pair's_order": {"agree": 2, "disagree": 0, "too_close_to_tell": 1}, "mean_difference": 0.01, "mean_absolute_difference_as_percent_of_the_mean_size": 1.0, "mean_absolute_difference_in_changes_between_members_as_percent_of_their_mean_size": 10.8}, "ωB97M-V on a cluster against r²SCAN+rVV10": {"on_each_member's_sign": {"agree": 2, "disagree": 0}, "on_each_pair's_order": {"agree": 1, "disagree": 0}, "mean_difference": 0.06, "mean_absolute_difference_as_percent_of_the_mean_size": 3.6, "mean_absolute_difference_in_changes_between_members_as_percent_of_their_mean_size": 32.4}}}, {"quantity": "the largest rise on the whole way from the reactants to the products, any desorption included, in eV", "methods_and_checks": [{"for": ["HCl"], "about": "Plane-wave PAW DFT on slabs in VASP 6.6.1, with no zero-point terms. A learned potential proposed the structures, r²SCAN+rVV10 converged them, and any other method is a single point on those. Where 17 saddles from the same search were set against experiments, mostly for small molecules on silicon and metals, r²SCAN+rVV10's energy from the gas was off by 0.38 eV on average (70% of their mean size), and too low in 16. Against seven measured activation energies of eliminations from silanes, halodisilanes and germanes in the gas, r²SCAN+rVV10 with zero-point terms was off by 0.18 eV on average (8%), and missed our mark on the changes between like reactions (0.28 eV off, or about 100% of their mean size). On those molecules ωB97M-V (7%) and CCSD(T) (5%) met our marks. The highest step of one atom's removal didn't predict the measured activation energies of eight whole etches of Si and SiO₂, and missed our mark. Three of those, all by halogens or their atoms, had a stage for which no path to a stable product was found, and the other five were off by 0.8 eV on average (about 80%). These checks, and any counts of repeated searches, are from calculations in our DFT code, another code. The quickest 26 of 28 steps that were searched afresh in both codes had the same sort of outcome, though in one a search found only a part of the path. Their r²SCAN+rVV10 barriers and other energies differed by a mean 0.018 eV (under 2%), and by at most 0.05 eV but for two reaction energies (0.13 and 0.28 eV), whose searches probably found different products. The other 2 weren't compared. RPBE has no dispersion term, so can put a state that dispersion binds, as it does a large adsorbed molecule, far too high. The methods' agreement is therefore also counted without it."}, {"for": ["HF", "H₂O"], "about": "Plane-wave PAW DFT on slabs in VASP 6.6.1, with no zero-point terms. A learned potential proposed the structures, r²SCAN+rVV10 converged them, and any other method is a single point on those. Where 17 saddles from the same search were set against experiments, mostly for small molecules on silicon and metals, r²SCAN+rVV10's energy from the gas was off by 0.38 eV on average (70% of their mean size), and too low in 16. Against seven measured activation energies of eliminations from silanes, halodisilanes and germanes in the gas, r²SCAN+rVV10 with zero-point terms was off by 0.18 eV on average (8%), and missed our mark on the changes between like reactions (0.28 eV off, or about 100% of their mean size). On those molecules ωB97M-V (7%) and CCSD(T) (5%) met our marks. The highest step of one atom's removal didn't predict the measured activation energies of eight whole etches of Si and SiO₂, and missed our mark. Three of those, all by halogens or their atoms, had a stage for which no path to a stable product was found, and the other five were off by 0.8 eV on average (about 80%). These checks, and any counts of repeated searches, are from calculations in our DFT code, another code. The quickest 26 of 28 steps that were searched afresh in both codes had the same sort of outcome, though in one a search found only a part of the path. Their r²SCAN+rVV10 barriers and other energies differed by a mean 0.018 eV (under 2%), and by at most 0.05 eV but for two reaction energies (0.13 and 0.28 eV), whose searches probably found different products. The other 2 weren't compared. RPBE has no dispersion term, so can put a state that dispersion binds, as it does a large adsorbed molecule, far too high. The methods' agreement is therefore also counted without it. A value “on a cluster” is a hybrid's on the slab, corrected to the named method on a cluster that is cut from it, and so isn't independent of that hybrid's."}], "members": [{"member": "HCl", "note": "Its own record lists a doubt. In its adsorbed complex a proton is shared or has passed to a base.", "r²SCAN+rVV10": 1.82, "HSE06-D3(BJ)": 1.88, "rev-vdW-DF2": 1.7, "RPBE": 1.81}, {"member": "HF", "note": "Its own record lists a doubt. In its adsorbed complex a proton is shared or has passed to a base.", "r²SCAN+rVV10": 1.48, "CCSD(T) on a cluster": 1.53, "HSE06-D3(BJ)": 1.57, "rev-vdW-DF2": 1.43, "RPBE": 1.51, "ωB97M-V on a cluster": 1.48}, {"member": "H₂O", "note": "Its own record lists a doubt. It counts from an adsorbed form off the path, in which the gas lies 5.2 Å from the nearest of the surface's reacting atoms, and 0.26 eV of it in r²SCAN+rVV10 is only the rise from there to the path's start.", "r²SCAN+rVV10": 1.85, "HSE06-D3(BJ)": 1.88, "rev-vdW-DF2": 1.76, "RPBE": 1.86, "ωB97M-V on a cluster": 1.97}], "agreement": {"margin": 0.03, "all methods but RPBE and CCSD(T) on a cluster and ωB97M-V on a cluster": {"on_each_member's_sign": {"agree": 3, "disagree": 0}, "on_each_pair's_order": {"agree": 2, "disagree": 0, "too_close_to_tell": 1}}, "all methods": {"on_each_member's_sign": {"agree": 3, "disagree": 0}, "on_each_pair's_order": {"agree": 2, "disagree": 0, "too_close_to_tell": 1}}, "HSE06-D3(BJ) against r²SCAN+rVV10": {"on_each_member's_sign": {"agree": 3, "disagree": 0}, "on_each_pair's_order": {"agree": 2, "disagree": 0, "too_close_to_tell": 1}, "mean_difference": 0.06, "mean_absolute_difference_as_percent_of_the_mean_size": 3.5, "mean_absolute_difference_in_changes_between_members_as_percent_of_their_mean_size": 16.2}, "rev-vdW-DF2 against r²SCAN+rVV10": {"on_each_member's_sign": {"agree": 3, "disagree": 0}, "on_each_pair's_order": {"agree": 2, "disagree": 0, "too_close_to_tell": 1}, "mean_difference": -0.0867, "mean_absolute_difference_as_percent_of_the_mean_size": 5.0, "mean_absolute_difference_in_changes_between_members_as_percent_of_their_mean_size": 18.9}, "RPBE against r²SCAN+rVV10": {"on_each_member's_sign": {"agree": 3, "disagree": 0}, "on_each_pair's_order": {"agree": 2, "disagree": 0, "too_close_to_tell": 1}, "mean_difference": 0.01, "mean_absolute_difference_as_percent_of_the_mean_size": 1.0, "mean_absolute_difference_in_changes_between_members_as_percent_of_their_mean_size": 10.8}, "ωB97M-V on a cluster against r²SCAN+rVV10": {"on_each_member's_sign": {"agree": 2, "disagree": 0}, "on_each_pair's_order": {"agree": 1, "disagree": 0}, "mean_difference": 0.06, "mean_absolute_difference_as_percent_of_the_mean_size": 3.6, "mean_absolute_difference_in_changes_between_members_as_percent_of_their_mean_size": 32.4}}}, {"quantity": "the saddle's energy from the gas, in eV", "methods_and_checks": [{"for": ["HCl"], "about": "Plane-wave PAW DFT on slabs in VASP 6.6.1, with no zero-point terms. A learned potential proposed the structures, r²SCAN+rVV10 converged them, and any other method is a single point on those. Where 17 saddles from the same search were set against experiments, mostly for small molecules on silicon and metals, r²SCAN+rVV10's energy from the gas was off by 0.38 eV on average (70% of their mean size), and too low in 16. Against seven measured activation energies of eliminations from silanes, halodisilanes and germanes in the gas, r²SCAN+rVV10 with zero-point terms was off by 0.18 eV on average (8%), and missed our mark on the changes between like reactions (0.28 eV off, or about 100% of their mean size). On those molecules ωB97M-V (7%) and CCSD(T) (5%) met our marks. The highest step of one atom's removal didn't predict the measured activation energies of eight whole etches of Si and SiO₂, and missed our mark. Three of those, all by halogens or their atoms, had a stage for which no path to a stable product was found, and the other five were off by 0.8 eV on average (about 80%). These checks, and any counts of repeated searches, are from calculations in our DFT code, another code. The quickest 26 of 28 steps that were searched afresh in both codes had the same sort of outcome, though in one a search found only a part of the path. Their r²SCAN+rVV10 barriers and other energies differed by a mean 0.018 eV (under 2%), and by at most 0.05 eV but for two reaction energies (0.13 and 0.28 eV), whose searches probably found different products. The other 2 weren't compared. RPBE has no dispersion term, so can put a state that dispersion binds, as it does a large adsorbed molecule, far too high. The methods' agreement is therefore also counted without it."}, {"for": ["HF", "H₂O"], "about": "Plane-wave PAW DFT on slabs in VASP 6.6.1, with no zero-point terms. A learned potential proposed the structures, r²SCAN+rVV10 converged them, and any other method is a single point on those. Where 17 saddles from the same search were set against experiments, mostly for small molecules on silicon and metals, r²SCAN+rVV10's energy from the gas was off by 0.38 eV on average (70% of their mean size), and too low in 16. Against seven measured activation energies of eliminations from silanes, halodisilanes and germanes in the gas, r²SCAN+rVV10 with zero-point terms was off by 0.18 eV on average (8%), and missed our mark on the changes between like reactions (0.28 eV off, or about 100% of their mean size). On those molecules ωB97M-V (7%) and CCSD(T) (5%) met our marks. The highest step of one atom's removal didn't predict the measured activation energies of eight whole etches of Si and SiO₂, and missed our mark. Three of those, all by halogens or their atoms, had a stage for which no path to a stable product was found, and the other five were off by 0.8 eV on average (about 80%). These checks, and any counts of repeated searches, are from calculations in our DFT code, another code. The quickest 26 of 28 steps that were searched afresh in both codes had the same sort of outcome, though in one a search found only a part of the path. Their r²SCAN+rVV10 barriers and other energies differed by a mean 0.018 eV (under 2%), and by at most 0.05 eV but for two reaction energies (0.13 and 0.28 eV), whose searches probably found different products. The other 2 weren't compared. RPBE has no dispersion term, so can put a state that dispersion binds, as it does a large adsorbed molecule, far too high. The methods' agreement is therefore also counted without it. A value “on a cluster” is a hybrid's on the slab, corrected to the named method on a cluster that is cut from it, and so isn't independent of that hybrid's."}], "members": [{"member": "HCl", "note": "Its own record lists a doubt. In its adsorbed complex a proton is shared or has passed to a base.", "r²SCAN+rVV10": 0.88, "HSE06-D3(BJ)": 0.91, "rev-vdW-DF2": 0.84, "RPBE": 1.45}, {"member": "HF", "note": "Its own record lists a doubt. In its adsorbed complex a proton is shared or has passed to a base.", "r²SCAN+rVV10": 0.74, "CCSD(T) on a cluster": 1.04, "HSE06-D3(BJ)": 0.91, "rev-vdW-DF2": 0.71, "RPBE": 1.16, "ωB97M-V on a cluster": 0.92}, {"member": "H₂O", "note": "Its own record lists a doubt.", "r²SCAN+rVV10": 1.15, "HSE06-D3(BJ)": 1.22, "rev-vdW-DF2": 1.13, "RPBE": 1.66, "ωB97M-V on a cluster": 1.32}], "agreement": {"margin": 0.03, "all methods but RPBE and CCSD(T) on a cluster and ωB97M-V on a cluster": {"on_each_member's_sign": {"agree": 3, "disagree": 0}, "on_each_pair's_order": {"agree": 2, "disagree": 0, "too_close_to_tell": 1}}, "all methods": {"on_each_member's_sign": {"agree": 3, "disagree": 0}, "on_each_pair's_order": {"agree": 2, "disagree": 0, "too_close_to_tell": 1}}, "HSE06-D3(BJ) against r²SCAN+rVV10": {"on_each_member's_sign": {"agree": 3, "disagree": 0}, "on_each_pair's_order": {"agree": 2, "disagree": 0, "too_close_to_tell": 1}, "mean_difference": 0.09, "mean_absolute_difference_as_percent_of_the_mean_size": 9.7, "mean_absolute_difference_in_changes_between_members_as_percent_of_their_mean_size": 34.1}, "rev-vdW-DF2 against r²SCAN+rVV10": {"on_each_member's_sign": {"agree": 3, "disagree": 0}, "on_each_pair's_order": {"agree": 3, "disagree": 0}, "mean_difference": -0.03, "mean_absolute_difference_as_percent_of_the_mean_size": 3.2, "mean_absolute_difference_in_changes_between_members_as_percent_of_their_mean_size": 4.9}, "RPBE against r²SCAN+rVV10": {"on_each_member's_sign": {"agree": 3, "disagree": 0}, "on_each_pair's_order": {"agree": 3, "disagree": 0}, "mean_difference": 0.5, "mean_absolute_difference_as_percent_of_the_mean_size": 54.2, "mean_absolute_difference_in_changes_between_members_as_percent_of_their_mean_size": 36.6}, "ωB97M-V on a cluster against r²SCAN+rVV10": {"on_each_member's_sign": {"agree": 2, "disagree": 0}, "on_each_pair's_order": {"agree": 1, "disagree": 0}, "mean_difference": 0.175, "mean_absolute_difference_as_percent_of_the_mean_size": 18.5, "mean_absolute_difference_in_changes_between_members_as_percent_of_their_mean_size": 2.4}}}, {"quantity": "the adsorption energy, in eV", "methods_and_checks": [{"for": ["HCl"], "about": "Plane-wave PAW DFT on slabs in VASP 6.6.1, with no zero-point terms. A learned potential proposed the structures, r²SCAN+rVV10 converged them, and any other method is a single point on those. Where 17 saddles from the same search were set against experiments, mostly for small molecules on silicon and metals, r²SCAN+rVV10's energy from the gas was off by 0.38 eV on average (70% of their mean size), and too low in 16. Against seven measured activation energies of eliminations from silanes, halodisilanes and germanes in the gas, r²SCAN+rVV10 with zero-point terms was off by 0.18 eV on average (8%), and missed our mark on the changes between like reactions (0.28 eV off, or about 100% of their mean size). On those molecules ωB97M-V (7%) and CCSD(T) (5%) met our marks. The highest step of one atom's removal didn't predict the measured activation energies of eight whole etches of Si and SiO₂, and missed our mark. Three of those, all by halogens or their atoms, had a stage for which no path to a stable product was found, and the other five were off by 0.8 eV on average (about 80%). These checks, and any counts of repeated searches, are from calculations in our DFT code, another code. The quickest 26 of 28 steps that were searched afresh in both codes had the same sort of outcome, though in one a search found only a part of the path. Their r²SCAN+rVV10 barriers and other energies differed by a mean 0.018 eV (under 2%), and by at most 0.05 eV but for two reaction energies (0.13 and 0.28 eV), whose searches probably found different products. The other 2 weren't compared. RPBE has no dispersion term, so can put a state that dispersion binds, as it does a large adsorbed molecule, far too high. The methods' agreement is therefore also counted without it."}, {"for": ["HF", "H₂O"], "about": "Plane-wave PAW DFT on slabs in VASP 6.6.1, with no zero-point terms. A learned potential proposed the structures, r²SCAN+rVV10 converged them, and any other method is a single point on those. Where 17 saddles from the same search were set against experiments, mostly for small molecules on silicon and metals, r²SCAN+rVV10's energy from the gas was off by 0.38 eV on average (70% of their mean size), and too low in 16. Against seven measured activation energies of eliminations from silanes, halodisilanes and germanes in the gas, r²SCAN+rVV10 with zero-point terms was off by 0.18 eV on average (8%), and missed our mark on the changes between like reactions (0.28 eV off, or about 100% of their mean size). On those molecules ωB97M-V (7%) and CCSD(T) (5%) met our marks. The highest step of one atom's removal didn't predict the measured activation energies of eight whole etches of Si and SiO₂, and missed our mark. Three of those, all by halogens or their atoms, had a stage for which no path to a stable product was found, and the other five were off by 0.8 eV on average (about 80%). These checks, and any counts of repeated searches, are from calculations in our DFT code, another code. The quickest 26 of 28 steps that were searched afresh in both codes had the same sort of outcome, though in one a search found only a part of the path. Their r²SCAN+rVV10 barriers and other energies differed by a mean 0.018 eV (under 2%), and by at most 0.05 eV but for two reaction energies (0.13 and 0.28 eV), whose searches probably found different products. The other 2 weren't compared. RPBE has no dispersion term, so can put a state that dispersion binds, as it does a large adsorbed molecule, far too high. The methods' agreement is therefore also counted without it. A value “on a cluster” is a hybrid's on the slab, corrected to the named method on a cluster that is cut from it, and so isn't independent of that hybrid's."}], "members": [{"member": "HCl", "note": "Its own record lists a doubt. In its adsorbed complex a proton is shared or has passed to a base.", "r²SCAN+rVV10": -0.94, "HSE06-D3(BJ)": -0.96, "rev-vdW-DF2": -0.87, "RPBE": -0.36}, {"member": "HF", "note": "Its own record lists a doubt. In its adsorbed complex a proton is shared or has passed to a base.", "r²SCAN+rVV10": -0.74, "CCSD(T) on a cluster": -0.49, "HSE06-D3(BJ)": -0.66, "rev-vdW-DF2": -0.72, "RPBE": -0.36, "ωB97M-V on a cluster": -0.56}, {"member": "H₂O", "note": "Its own record lists a doubt.", "r²SCAN+rVV10": -0.7, "HSE06-D3(BJ)": -0.66, "rev-vdW-DF2": -0.64, "RPBE": -0.2, "ωB97M-V on a cluster": -0.65}], "agreement": {"margin": 0.03, "all methods but RPBE and CCSD(T) on a cluster and ωB97M-V on a cluster": {"on_each_member's_sign": {"agree": 3, "disagree": 0}, "on_each_pair's_order": {"agree": 2, "disagree": 0, "too_close_to_tell": 1}}, "all methods": {"on_each_member's_sign": {"agree": 3, "disagree": 0}, "on_each_pair's_order": {"agree": 1, "disagree": 1, "too_close_to_tell": 1}}, "HSE06-D3(BJ) against r²SCAN+rVV10": {"on_each_member's_sign": {"agree": 3, "disagree": 0}, "on_each_pair's_order": {"agree": 2, "disagree": 0, "too_close_to_tell": 1}, "mean_difference": 0.0333, "mean_absolute_difference_as_percent_of_the_mean_size": 5.9, "mean_absolute_difference_in_changes_between_members_as_percent_of_their_mean_size": 41.7}, "rev-vdW-DF2 against r²SCAN+rVV10": {"on_each_member's_sign": {"agree": 3, "disagree": 0}, "on_each_pair's_order": {"agree": 3, "disagree": 0}, "mean_difference": 0.05, "mean_absolute_difference_as_percent_of_the_mean_size": 6.3, "mean_absolute_difference_in_changes_between_members_as_percent_of_their_mean_size": 20.8}, "RPBE against r²SCAN+rVV10": {"on_each_member's_sign": {"agree": 3, "disagree": 0}, "on_each_pair's_order": {"agree": 2, "disagree": 0, "too_close_to_tell": 1}, "mean_difference": 0.487, "mean_absolute_difference_as_percent_of_the_mean_size": 61.3, "mean_absolute_difference_in_changes_between_members_as_percent_of_their_mean_size": 83.3}, "ωB97M-V on a cluster against r²SCAN+rVV10": {"on_each_member's_sign": {"agree": 2, "disagree": 0}, "on_each_pair's_order": {"agree": 0, "disagree": 1}, "mean_difference": 0.115, "mean_absolute_difference_as_percent_of_the_mean_size": 16.0, "mean_absolute_difference_in_changes_between_members_as_percent_of_their_mean_size": 325.0}}}, {"quantity": "the reaction energy, in eV", "methods_and_checks": [{"for": ["HCl"], "about": "Plane-wave PAW DFT on slabs in VASP 6.6.1, with no zero-point terms. A learned potential proposed the structures, r²SCAN+rVV10 converged them, and any other method is a single point on those. Where 17 saddles from the same search were set against experiments, mostly for small molecules on silicon and metals, r²SCAN+rVV10's energy from the gas was off by 0.38 eV on average (70% of their mean size), and too low in 16. Against seven measured activation energies of eliminations from silanes, halodisilanes and germanes in the gas, r²SCAN+rVV10 with zero-point terms was off by 0.18 eV on average (8%), and missed our mark on the changes between like reactions (0.28 eV off, or about 100% of their mean size). On those molecules ωB97M-V (7%) and CCSD(T) (5%) met our marks. The highest step of one atom's removal didn't predict the measured activation energies of eight whole etches of Si and SiO₂, and missed our mark. Three of those, all by halogens or their atoms, had a stage for which no path to a stable product was found, and the other five were off by 0.8 eV on average (about 80%). These checks, and any counts of repeated searches, are from calculations in our DFT code, another code. The quickest 26 of 28 steps that were searched afresh in both codes had the same sort of outcome, though in one a search found only a part of the path. Their r²SCAN+rVV10 barriers and other energies differed by a mean 0.018 eV (under 2%), and by at most 0.05 eV but for two reaction energies (0.13 and 0.28 eV), whose searches probably found different products. The other 2 weren't compared. RPBE has no dispersion term, so can put a state that dispersion binds, as it does a large adsorbed molecule, far too high. The methods' agreement is therefore also counted without it."}, {"for": ["HF", "H₂O"], "about": "Plane-wave PAW DFT on slabs in VASP 6.6.1, with no zero-point terms. A learned potential proposed the structures, r²SCAN+rVV10 converged them, and any other method is a single point on those. Where 17 saddles from the same search were set against experiments, mostly for small molecules on silicon and metals, r²SCAN+rVV10's energy from the gas was off by 0.38 eV on average (70% of their mean size), and too low in 16. Against seven measured activation energies of eliminations from silanes, halodisilanes and germanes in the gas, r²SCAN+rVV10 with zero-point terms was off by 0.18 eV on average (8%), and missed our mark on the changes between like reactions (0.28 eV off, or about 100% of their mean size). On those molecules ωB97M-V (7%) and CCSD(T) (5%) met our marks. The highest step of one atom's removal didn't predict the measured activation energies of eight whole etches of Si and SiO₂, and missed our mark. Three of those, all by halogens or their atoms, had a stage for which no path to a stable product was found, and the other five were off by 0.8 eV on average (about 80%). These checks, and any counts of repeated searches, are from calculations in our DFT code, another code. The quickest 26 of 28 steps that were searched afresh in both codes had the same sort of outcome, though in one a search found only a part of the path. Their r²SCAN+rVV10 barriers and other energies differed by a mean 0.018 eV (under 2%), and by at most 0.05 eV but for two reaction energies (0.13 and 0.28 eV), whose searches probably found different products. The other 2 weren't compared. RPBE has no dispersion term, so can put a state that dispersion binds, as it does a large adsorbed molecule, far too high. The methods' agreement is therefore also counted without it. A value “on a cluster” is a hybrid's on the slab, corrected to the named method on a cluster that is cut from it, and so isn't independent of that hybrid's."}], "members": [{"member": "HCl", "note": "Its own record lists a doubt. In its adsorbed complex a proton is shared or has passed to a base. It's to the lowest product found, which is at another bond or site than the path. The path's own is +0.63 eV in r²SCAN+rVV10. The lowest product also has Si63–N100 formed, which its energy includes.", "r²SCAN+rVV10": -0.88, "HSE06-D3(BJ)": -0.86, "rev-vdW-DF2": -0.79, "RPBE": -0.47}, {"member": "HF", "note": "Its own record lists a doubt. In its adsorbed complex a proton is shared or has passed to a base. It's to the lowest product found, which is at another bond or site than the path. The path's own is -0.22 eV in r²SCAN+rVV10. The lowest product also has Si63–N100 formed, which its energy includes.", "r²SCAN+rVV10": -1.43, "HSE06-D3(BJ)": -1.28, "rev-vdW-DF2": -1.27, "RPBE": -1.12}, {"member": "H₂O", "note": "Its own record lists a doubt. It's to the lowest product found, which is at another bond or site than the path. The path's own is +0.66 eV in r²SCAN+rVV10.", "r²SCAN+rVV10": -1.16, "HSE06-D3(BJ)": -1.04, "rev-vdW-DF2": -1.02, "RPBE": -0.79}], "agreement": {"margin": 0.03, "all methods but RPBE": {"on_each_member's_sign": {"agree": 3, "disagree": 0}, "on_each_pair's_order": {"agree": 3, "disagree": 0}}, "all methods": {"on_each_member's_sign": {"agree": 3, "disagree": 0}, "on_each_pair's_order": {"agree": 3, "disagree": 0}}, "HSE06-D3(BJ) against r²SCAN+rVV10": {"on_each_member's_sign": {"agree": 3, "disagree": 0}, "on_each_pair's_order": {"agree": 3, "disagree": 0}, "mean_difference": 0.0967, "mean_absolute_difference_as_percent_of_the_mean_size": 8.4, "mean_absolute_difference_in_changes_between_members_as_percent_of_their_mean_size": 23.6}, "rev-vdW-DF2 against r²SCAN+rVV10": {"on_each_member's_sign": {"agree": 3, "disagree": 0}, "on_each_pair's_order": {"agree": 3, "disagree": 0}, "mean_difference": 0.13, "mean_absolute_difference_as_percent_of_the_mean_size": 11.2, "mean_absolute_difference_in_changes_between_members_as_percent_of_their_mean_size": 12.7}, "RPBE against r²SCAN+rVV10": {"on_each_member's_sign": {"agree": 3, "disagree": 0}, "on_each_pair's_order": {"agree": 3, "disagree": 0}, "mean_difference": 0.363, "mean_absolute_difference_as_percent_of_the_mean_size": 31.4, "mean_absolute_difference_in_changes_between_members_as_percent_of_their_mean_size": 18.2}}}]}